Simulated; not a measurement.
{"formula": "LaTaO4", "space_group": "C2/c", "property": "elastic stiffness", "method": {"name": "r²SCAN, from the stresses under strains of about 1% with the atoms relaxed, at 0 K", "program": "dft", "known_error": "In our tests of r²SCAN on semiconductors and insulators without moments, the bulk modulus was typically 6% from the measured one (167 crystals), and the shear modulus 4%, mostly too high (57)."}, "notes": ["The constants are the independent ones, in Voigt's notation, with x along a and y in the plane of a and b.", "The first three moduli are a polycrystal's, as Hill's means of Reuss's and Voigt's bounds, and they give the sound speeds and the Debye temperature. The hydrostatic bulk modulus is a single crystal's, in the limit of zero pressure. The minimum conductivity is Cahill's estimate of what vibrations alone would carry in the same solid fully disordered, at high temperature, and isn't the crystal's.", "An elastically stable crystal can still have unstable vibrations.", "The values leave out spin–orbit coupling.", "The remaining notes are on the crystal's structure and ground state.", "In a wide-gap oxide of Ti, V, Nb, Ta, Mo or W, the gap in r²SCAN is typically 0 to 15% below the measured edge of absorption, by our tests."], "values": {"bulk_modulus_GPa": 137, "shear_modulus_GPa": 59.8, "young_modulus_GPa": 157, "poisson_ratio": 0.31, "elastically_stable": true, "elastic_constants_GPa": {"C11": 248, "C12": 68.5, "C13": 117, "C22": 186, "C23": 102, "C33": 255, "C44": 64.8, "C55": 60.6, "C66": 51.2, "C15": 25.2, "C25": 5.5, "C35": -17.4, "C46": -2.6}, "density_g_per_cm3": 7.69, "hydrostatic_bulk_modulus_GPa": 133, "bulk_modulus_bounds_GPa": [133, 140], "shear_modulus_bounds_GPa": [57.4, 62.1], "universal_anisotropy_index": 0.47, "bulk_over_shear_modulus": 2.28, "young_moduli_along_x_y_z_GPa": [175, 141, 157], "linear_compressibilities_along_x_y_z_per_TPa": [2.54, 3.85, 1.15], "longitudinal_sound_speed_km_per_s": 5.3, "transverse_sound_speed_km_per_s": 2.79, "mean_sound_speed_km_per_s": 3.12, "debye_temperature_K": 387, "minimum_lattice_thermal_conductivity_W_per_m_K": 1.1}, "structure": {"cell": {"a": 7.251, "b": 11.479, "c": 5.153, "beta": 129.34}, "sites": [["La", "4e", 0, 0.1328, 0.25], ["Ta", "4e", 0, 0.5969, 0.25], ["O", "8f", 0.1483, 0.2967, 0.6623], ["O", "8f", 0.2299, 0.4683, 0.196]], "relaxed_in": "r²SCAN", "starting_structure": "a calculated one from the Alexandria database"}, "ground_state": {"method": "r²SCAN", "program": "dft", "energy_above_hull_meV_per_atom": 0, "magnetic_order": "none"}, "run_times": {"this_property": ["r²SCAN relaxation in a fixed cell for the elastic constants, 9 runs (12 atoms, 120 k-points): from 7 s (1 step) to 39 s (6 steps) on 16 vCPUs (AMD EPYC), summing to 2.6 min."]}}